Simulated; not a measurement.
{"fragment": "MoCl", "formula": "MoCl", "covered_by": "O*, 12 in the cell, or 10.7 a nm²", "face": "Mo(110)", "about": "Part of a network of reactions for the thermal atomic layer deposition of Mo on itself. The slab was cut from the crystal at rev-vdW-DF2's lattice (a = 3.149 Å), and is 6.7 Å thick, with its lowest 50% of atoms held. In rev-vdW-DF2's tests of this slab with Cl, CO and an adatom, a finer k-mesh than the energies' moved an energy of adsorption by up to 0.03 eV (1.5%), a wider cell (where the site was the same) by 0.02 eV (0.8%), and more held layers by 0.02 eV (0.9%), where the percentages are of those energies' mean size. ", "method": "Plane-wave PAW DFT in our DFT code. rev-vdW-DF2 made the structures and vibrations, from starts that learned potentials proposed, and r²SCAN+rVV10, optB88-vdW and RPBE are single points on those structures. optB88-vdW is close kin to rev-vdW-DF2, so their agreement shows little. RPBE has no dispersion, so it binds large fragments too weakly, to the slab and to each other. A star marks what is adsorbed. Energies are electronic, with no zero-point energy unless they say so. PET-MAD ran with D3 dispersion. The slab is Mo64, with its lowest 32 atoms held, in a cell of 1.12 nm² by 25 Å, with a dipole correction. Its k-mesh is 2×2 shifted for structures and 3×3 for energies, which are extrapolated from a Gaussian smearing of 0.2 eV. Each energy had a search for lower electronic states. rev-vdW-DF2's also tested for a magnet, and the other methods have spin only where it found one. In a bond or a structure the slab's atoms are marked (s) and the layer's (l), and z is from the slab's highest atom under the layer alone. Atoms count as bonded within 1.22 times the sum of their covalent radii plus 0.1 Å, and hollows of different stacking aren't told apart. Wavenumbers are with the slab held still, so by the reduced mass the stretch of a bond to one of its atoms is too low, by up to about half where that atom is much the lighter. The layer is held still too, so the stretch of a heavy atom's bond to one of its light atoms can be several times too low. The layer's copies are spectators, and whatever the equation names is added to them. Every structure has that same count, which stay whole on the slab but are arranged anew, and its energy is taken against the layer alone, as its own search arranged it, which needn't be the lowest way. What is added can squeeze the spectators into the rest of a small cell, which can cost more than on a wide face at this coverage. Only a metal atom that is added, bare or in a complex, may bond to spectators, and not if one of its ligands is their like. Any other bond to one counts as another species, and so as another step. Whether such a layer would form, or last at a process's temperature, isn't tested here.", "the_layer_alone_in_rev-vdW-DF2": {"copies_by_their_bonds": {"O to 3 Mo": 11, "O to 4 Mo": 1}}, "known_errors": ["Against 9 binding energies of H, O and small molecules on Ru, Rh and Ir, derived from measurements, the mean absolute error was 0.33 eV (29% of the mean size) in rev-vdW-DF2, 0.49 (43%) in r²SCAN+rVV10, 0.33 (29%) in optB88-vdW and 0.29 (25%) in RPBE. In rev-vdW-DF2, all of them were too strong. RPBE's error is mostly that of NH₃ and two alkanes, which it binds too weakly or not at all. In rev-vdW-DF2, 7 differences between them of over 0.2 eV (0.61 on average) were 25% off, and 100% had the right sign. So rev-vdW-DF2 missed our pass mark (0.2 eV and 25%, with differences under 50% off and 85% right in sign). Trends between faces are barely tested. No measured case had a halogen, a precursor or a large ligand, or was on Mo or a compound.", "In all 26 whole reactions that were checked against tabulated enthalpies (of metal halides, carbonyls and RuO₄), all four methods put the way from the gaseous precursor to the film too far uphill, by a mean 1.6 to 1.9 eV a molecule (47% to 57% of the mean size). Their spread doesn't show this error, and how it's shared among the steps is unknown.", "That check is of clean faces. Among spectators only two values were checked, water's binding among O on Ru and CO's barrier to burning among O on Rh (with 0.44 of a layer, against the measured 0.5), and the mean absolute error was 0.18 eV (20% of the mean size) in rev-vdW-DF2, 0.33 (37%) in r²SCAN+rVV10, 0.18 (21%) in optB88-vdW and 0.27 (30%) in RPBE. These are too few for a pass.", "A lower arrangement may exist. A fragment that is no step's reactant has seldom had such a start.", "Of 161 random states and tops on covered faces, a search twice as long from another seed found one lower by over 0.1 eV for 29 (18%), by 1.12 eV at most, and only a higher one for 25. It found one for 1 of the 2 that had none.", "In 14 random cases with no spin in the narrower cells, VASP's r²SCAN+rVV10 gave the saddles' heights over their two ends within 0.008 eV of this program's on average (1.0% of their mean size), and 0.04 eV at worst."], "search": "The learned potential PET-MAD relaxed 56 starts, and then 32 changes to the lowest. One more had DFT's state on the clean face, held while the spectators settled. Some were set aside, as it broke up (1 start). Another learned potential relaxed the lowest again. DFT relaxed 6 of the proposed structures.", "reaction": "Mo(solid) + HCl(g) → MoCl* + 0.5 H2(g)", "its_energy_eV": {"covered": {"rev-vdW-DF2": -0.07, "r²SCAN+rVV10": -0.13, "optB88-vdW": -0.14, "RPBE": 0.42, "range": "0.56 eV, 295% of their mean size (0.07 eV without RPBE)", "signs": "differ, but only by RPBE's"}, "clean": {"rev-vdW-DF2": -0.73, "r²SCAN+rVV10": -0.8, "optB88-vdW": -0.87, "RPBE": -0.45}}, "rise_from_the_clean_face_eV": {"rev-vdW-DF2": 0.66, "r²SCAN+rVV10": 0.68, "optB88-vdW": 0.72, "RPBE": 0.87, "range": "0.21 eV, 29% of their mean size (0.06 eV without RPBE)", "signs": "agree"}, "in_rev-vdW-DF2": {"bonded": "Mo to 4 Mo; Cl to 1 Mo; Mo to a spectator's O", "bonded_on_the_clean_face": "Mo to 4 Mo; Cl to 1 Mo", "bonds_to_the_slab_Å": {"Mo1–Mo(s)": [2.45, 2.48, 2.77, 2.95], "Cl2–Mo(s)": [2.62]}, "own_bonds_Å": {"Mo1–Cl2": 2.34}, "bader_charge_e": 0.17, "bader_charges_e": {"Mo1": 0.69, "Cl2": -0.53}, "work_function_eV": {"the_layer_alone": 5.94, "with_it": 5.67}, "wavenumbers_cm-1": "65 116 147 193 221 342", "to_the_nearest_spectators_Å": ["Mo1–O(l) 2.02", "Cl2–O(l) 3.06", "Mo1–O(l) 3.29"], "structure_Å": "Mo1 0.00 0.00 1.73; Cl2 -1.51 1.61 2.50; Mo(s) -0.94 -1.28 -0.14; Mo(s) -1.63 1.30 -0.09; Mo(s) 1.86 -1.29 -0.16; Mo(s) 1.05 1.34 -0.08; O(l) 0.46 -1.92 1.28; O(l) -3.92 2.88 1.10; O(l) -2.32 -2.23 1.05"}, "run_times": ["a search for a fragment's layers with the learned potential PET-MAD (89 atoms): 1,288 s on 16 vCPUs (AMD EPYC).", "anneals by molecular dynamics, and relaxations with a learned potential, and not DFT (76 atoms): 125 s on one shared H100.", "relaxations with a learned potential, and not DFT, 2 runs (76 to 78 atoms): 2 s each on one shared H100.", "rev-vdW-DF2 relaxation of a slab in our DFT code, 11 runs (76 to 78 atoms): 40 to 404 s each on 16 vCPUs (AMD EPYC, Intel Xeon).", "rev-vdW-DF2 single point on a slab in our DFT code, with a search for lower electronic states, 4 runs (76 to 78 atoms): 20 to 1,503 s each on 16 vCPUs (AMD EPYC, Intel Xeon).", "a search for a fragment's poses with the learned potential PET-MAD (66 atoms): 80 s on 16 vCPUs (AMD EPYC).", "a search for a fragment's poses among spectators with the learned potential PET-MAD (78 atoms): 208 s on 16 vCPUs (Intel Xeon).", "a search for spectators' places around a held fragment with the learned potential PET-MAD (78 atoms): 90 s on 16 vCPUs (Intel Xeon).", "r²SCAN+rVV10 single point on a slab in our DFT code, with a search for lower electronic states, 2 runs (76 to 78 atoms): 150 to 369 s each on 16 vCPUs (AMD EPYC, Intel Xeon).", "optB88-vdW single point on a slab in our DFT code, with a search for lower electronic states, 2 runs (76 to 78 atoms): 68 to 81 s each on 16 vCPUs (AMD EPYC).", "RPBE single point on a slab in our DFT code, with a search for lower electronic states, 2 runs (76 to 78 atoms): 35 to 51 s each on 16 vCPUs (AMD EPYC).", "rev-vdW-DF2 force constants of an adsorbate by finite differences in our DFT code (78 atoms): 532 s on 16 vCPUs (Intel Xeon)."]}